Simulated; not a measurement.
{"material": "Im-3m Cr(100) on Fd-3m Si(100)", "family": "metals on semiconductors and insulators", "design": {"substrate": "Si", "film": "Cr", "fit": 1}, "method": "One abrupt interface between two stoichiometric slabs in vacuum, at 0 K, with the film strained to the substrate. Indices are on the axes of each space group's standard setting. Each crystal was relaxed beforehand in r²SCAN+rVV10 in VASP. The learned potential PET-MAD ranked its faces and endings, and with D3 chose the arrangement, and but for magnetic metals and some other magnets set the film's thinning and inner displacements and each slab's far face, which DFT holds as they are. r²SCAN+rVV10 in our DFT code (PAW, 480 eV, dipole correction) relaxed up to 6 Å on each side of the interface, and the same atoms of each slab alone, for up to three pairs of endings. The values are those of the pair with the highest work of separation less the cost of its two cuts, which is the potential's less what the bare slabs gain in DFT. Band edges are those of the unstrained bulk crystals in HSE06, plus any spin–orbit shift from r²SCAN in VASP, lined up by the atoms' potentials in each slab's middle, and followed to the interface along any field there.", "check_against_measurements": {"summary": "The barriers were compared with published measurements on 249 pairs, whatever face was measured and with a pair's two barriers related by its measured gap, and were 0.45 eV off for electrons and 0.53 for holes (root mean square), with the largest misses on wide gaps. Their differences between two substrates under one metal beat predicting none, though for electrons only narrowly without the gaps of over 5 eV, but those between two metals on one substrate didn't: they were 0.44 eV off against 0.38, though 70% of those measured at 0.2 eV or more had the right sign. The works were compared with those of 62 pairs, mostly from liquid drops on ceramics or glass and then raised by 28% (the median by which the solid metals' calculated surface energies exceed their liquids' measured surface tensions), and were 0.76 J/m² too high on average, most of all on nitrides, SiC and diamond, and their differences were worse than predicting none (1.04 against 0.54 J/m²). The dipole is unchecked. Where two metals' barriers were calculated to differ by 0.65 eV or more, the measured difference was typically a third of that, so a ranking of metals is the calculation's, and may not hold in real contacts. The 25 electron barriers that were calculated at 0.6 eV or less, with 1.5 eV or more for holes, were 0.5 eV too low on average. About a fifth of the library was added after this comparison: most of its magnets, ordered alloys and semimetals, every crystal of over 24 atoms, and those with Pr, Nd or a noble gas. Eleven electron barriers with those metals, seven of them Cr's, were then 0.77 eV off, or 0.43 without Cr on BN, which was 2.2 eV too low. Three more were stopped unfinished.", "properties": {"electron barrier": {"bar": "missed, with an error in a change of substrate of 0.63 eV, against a bar of 0.40 and 1.31 for predicting no change", "least_change_taken_as_resolved": "0.65 eV"}, "hole barrier": {"bar": "missed, with an error in a change of substrate of 0.80 eV, against a bar of 0.40 and 1.71 for predicting no change", "least_change_taken_as_resolved": "0.8 eV"}}, "failed": {"a barrier's change between two metals on one substrate": "an error of 0.44 eV, against a bar of 0.40 and 0.38 for predicting no change", "work of separation": "an error in a change of 1.04 J/m², against a bar of 0.45 and 0.54 for predicting no change"}}, "known_limit": "Against measurements of liquid metals on crystals with a gap, this method's works of separation did worse than predicting no change. They are those of ideal, clean faces, and can be many times the measured ones, above all on diamond, SiC and nitrides. Our DFT code often warns that a k-mesh, which is shifted off Γ, lacks the crystal's symmetry. For 107 bulk crystals with that warning, the HSE06 gaps were within 0.1 eV of VASP's. Its effect on the slabs is untested.", "warnings": ["r²SCAN makes chromium's moments several times too large, and its real order is a spin-density wave, so these values needn't be real chromium's.", "Chromium's calculated lattice constant is 2.3% over the measured one, so the strains aren't real chromium's.", "Nothing tests how far the two crystals would react in time, or whether this interface could be grown. Other faces, endings or oxygen contents can give very different values."], "caution": "Some of these results are doubtful; see the notes after them.", "substrate": {"formula": "Si", "space_group": "Fd-3m", "lattice_lengths_A": [5.431, 5.431, 5.431], "face": "(100)", "cells_in_the_ending": 1, "outer_planes_before_relaxing": "Si, Si at 1.4 Å, Si at 2.7 Å", "hse06_gap_eV": 1.12, "r2scan_rvv10_gap_without_spin_orbit_coupling_eV": 0.72, "spin_orbit_coupling_included": false, "bare_ionisation_energy_eV": 5.25, "bare_electron_affinity_eV": 4.13}, "film": {"formula": "Cr", "space_group": "Im-3m", "lattice_lengths_A": [2.951, 2.951, 2.951], "face": "(100)", "cells_in_the_ending": 1, "outer_planes_before_relaxing": "Cr, Cr at 1.5 Å, Cr at 3.0 Å", "space_group_note": "The group is that without the spins. The cell was relaxed in a magnetic order of lower symmetry.", "note": "The lattice lengths are the unstrained crystal's, and the bare levels the strained film's.", "bare_work_function_eV": 3.83}, "fit": "8 cells of Cr(100) on 5 of Si(100), with [01-1] along [01-3], in 73.7 Å² and 159 atoms; the film is strained by +2.9% and +2.9% in the plane and −3.2% along its normal", "values": {"electron_barrier_eV": 0.62, "hole_barrier_eV": 0.5, "work_of_separation_J_per_m2": 2.82, "shortest_distance_across_A": 2.33, "interface_dipole_eV": -0.92}, "standard_errors": {}, "definitions": {"electron_barrier_eV": "The substrate's conduction edge less the Fermi level.", "hole_barrier_eV": "The Fermi level less the substrate's valence edge.", "work_of_separation_J_per_m2": "The energy to part the interface into two relaxed slabs, with the film still strained.", "shortest_distance_across_A": "The shortest distance between an atom of the substrate and one of the film.", "interface_dipole_eV": "How far joining raises the film's levels against the substrate's, from where a common vacuum level puts them."}, "search": ["the learned potential PET-MAD, with D3's dispersion, relaxed 32 placings, and has a work of separation of 4.55 J/m² for this one", "Si ends, before relaxing and in one cell of its face, in Si, Si at 1.4 Å, Si at 2.7 Å", "Cr ends, before relaxing and in one cell of its face, in Cr, Cr at 1.5 Å, Cr at 3.0 Å", "the far face of Si, away from the interface, is capped with hydrogen, which the count of atoms includes", "the potential has no spin, and was given V in place of Cr", "in the search, magnetic Cr kept its bulk's structure throughout"], "other_endings": [], "bonding": "shortest distance across 2.33 Å (Cr–Si, the film's atom first); contacts within 1.17 times their covalent radii and 0.7 Å of both atoms' shortest: Cr–Si 55.6 per nm² at 2.33–2.87 Å", "magnetism": ["bulk Cr is antiferromagnetic, with 2.7 µB on Cr, which came lowest from 3 collinear starts in VASP's r²SCAN before it was relaxed, by 293 meV for each magnetic atom; longer and non-collinear orders weren't tried, and the real crystal's may differ", "in our DFT code's spheres, which differ from VASP's, its magnetic atoms nearest the interface have 1.6 to 2.9 µB on Cr, against 3.4 µB on Cr at the bare face; inside the slab they have 2.7 µB on Cr", "Cr's cells are counted as magnetic ones, and its slab's moments needn't cancel", "with spins started as in the bulk, the joined cell has −9.2 µB, and its parts 0.0"], "moments_of_the_structures_atoms_bohr_magnetons": [-0.0, -0.0, -0.0, -0.0, -0.0, -0.0, -0.0, -0.0, -0.0, -0.0, -0.0, -0.0, -0.01, 0.01, -0.08, -0.05, -0.05, -0.0, -0.0, -0.0, -0.0, -0.0, -0.0, -0.0, -0.0, -0.0, -0.0, -0.0, -0.0, -0.0, -0.0, -0.01, -0.0, 0.01, -0.02, -0.04, -0.0, -0.0, -0.0, -0.0, -0.0, -0.0, -0.0, 0.0, -0.0, 0.0, -0.0, -0.0, -0.0, -0.0, -0.0, 0.0, -0.04, -0.07, -0.05, -0.0, -0.0, -0.0, -0.0, -0.0, -0.0, -0.0, -0.0, 0.0, -0.0, -0.0, -0.0, -0.0, -0.0, -0.0, -0.0, -0.03, -0.0, -0.05, 0.0, -0.0, -0.0, -0.0, -0.0, -0.0, -0.0, -0.0, -0.0, -0.0, -0.0, -0.0, 0.0, -0.0, -0.01, -0.01, -0.0, -0.05, -0.06, -0.0, -0.0, -3.37, 2.74, -2.56, 2.67, -2.68, 2.63, -2.5, 1.62, -3.37, 2.74, -2.55, 2.67, -2.66, 2.71, -2.5, 2.2, -3.37, 2.74, -2.56, 2.67, -2.67, 2.7, -2.48, 2.12, -3.37, 2.74, -2.56, 2.67, -2.68, 2.7, -2.64, 1.81, -3.37, 2.74, -2.56, 2.67, -2.67, 2.67, -2.54, 2.6, -3.37, 2.74, -2.57, 2.67, -2.7, 2.67, -2.57, 2.88, -3.37, 2.74, -2.56, 2.67, -2.69, 2.67, -2.56, 2.32, -3.37, 2.74, -2.56, 2.67, -2.67, 2.7, -2.56, 2.0], "structure": {"cell_A": [[3.84, 7.681, 0.0], [-7.681, 3.84, 0.0], [0.0, 0.0, 48.0]], "symbols": "Si Si Si Si Si Si Si Si Si Si Si Si Si Si Si Si Si H H Si Si Si Si Si Si Si Si Si Si Si Si Si Si Si Si Si H H Si Si Si Si Si Si Si Si Si Si Si Si Si Si Si Si Si H H Si Si Si Si Si Si Si Si Si Si Si Si Si Si Si Si Si H H Si Si Si Si Si Si Si Si Si Si Si Si Si Si Si Si Si H H Cr Cr Cr Cr Cr Cr Cr Cr Cr Cr Cr Cr Cr Cr Cr Cr Cr Cr Cr Cr Cr Cr Cr Cr Cr Cr Cr Cr Cr Cr Cr Cr Cr Cr Cr Cr Cr Cr Cr Cr Cr Cr Cr Cr Cr Cr Cr Cr Cr Cr Cr Cr Cr Cr Cr Cr Cr Cr Cr Cr Cr Cr Cr Cr", "substrate_atoms": 95, "positions_from_the_learned_potential_A": [[-1.92, 6.06, 8.56], [-3.84, 5.74, 9.86], [-3.84, 3.82, 11.21], [-1.92, 3.84, 12.57], [-1.92, 5.76, 13.92], [-3.84, 5.76, 15.28], [-3.84, 3.84, 16.64], [-1.92, 3.84, 18.0], [-1.92, 5.76, 19.35], [-3.84, 5.76, 20.71], [-3.84, 3.84, 22.07], [-1.92, 3.84, 23.43], [-1.92, 5.76, 24.78], [-3.82, 5.56, 26.14], [-3.99, 3.77, 27.79], [-2.71, 2.96, 29.58], [-0.87, 6.66, 29.72], [-1.93, 7.53, 8.34], [-1.92, 5.5, 7.19], [-1.92, 9.9, 8.56], [-3.84, 9.58, 9.86], [-3.84, 7.66, 11.21], [-1.92, 7.68, 12.57], [-1.92, 9.6, 13.92], [-3.84, 9.6, 15.28], [-3.84, 7.68, 16.64], [-1.92, 7.68, 18.0], [-1.92, 9.6, 19.35], [-3.84, 9.6, 20.71], [-3.84, 7.68, 22.07], [-1.92, 7.68, 23.43], [-1.92, 9.6, 24.78], [-3.85, 9.78, 26.11], [-3.82, 7.68, 27.03], [-1.97, 8.06, 28.28], [-1.87, 9.82, 29.66], [-5.77, 3.69, 8.34], [-1.92, 9.34, 7.19], [-5.76, 6.06, 8.56], [-0.0, 1.9, 9.86], [-3.84, 11.5, 11.21], [-5.76, 3.84, 12.57], [-5.76, 5.76, 13.92], [0.0, 1.92, 15.28], [0.0, 0.0, 16.64], [-5.76, 3.84, 18.0], [-5.76, 5.76, 19.35], [0.0, 1.92, 20.71], [-7.68, 3.84, 22.07], [-5.76, 3.84, 23.43], [-5.76, 5.76, 24.78], [-0.05, 1.85, 26.15], [-0.12, 0.08, 27.75], [-6.59, 4.87, 29.58], [-3.77, 5.81, 29.64], [-5.77, 7.53, 8.34], [-5.76, 5.5, 7.19], [1.92, 6.06, 8.56], [-0.0, 5.74, 9.86], [0.0, 3.82, 11.21], [1.92, 3.84, 12.57], [1.92, 5.76, 13.92], [0.0, 5.76, 15.28], [-0.0, 3.84, 16.64], [1.92, 3.84, 18.0], [1.92, 5.76, 19.35], [0.0, 5.76, 20.71], [0.0, 3.84, 22.07], [-5.76, 7.68, 23.43], [1.92, 5.76, 24.78], [0.03, 5.84, 26.13], [0.08, 3.84, 27.29], [-5.61, 7.1, 28.33], [-4.71, 8.77, 29.69], [1.91, 7.53, 8.34], [1.92, 5.5, 7.19], [-1.92, 2.22, 8.56], [-0.0, 9.58, 9.86], [0.0, 7.66, 11.21], [1.92, 7.68, 12.57], [-1.92, 1.92, 13.92], [-3.84, 1.92, 15.28], [-0.0, 7.68, 16.64], [1.92, 7.68, 18.0], [-1.92, 1.92, 19.35], [-3.84, 1.92, 20.71], [0.0, 7.68, 22.07], [1.92, 7.68, 23.43], [-1.92, 1.92, 24.78], [-3.85, 1.96, 26.2], [0.23, 7.72, 27.57], [1.94, 7.75, 29.39], [-0.04, 3.9, 29.62], [-1.93, 3.69, 8.34], [-1.92, 1.66, 7.19], [-3.77, 5.83, 40.81], [-5.69, 6.79, 39.38], [-3.77, 5.83, 37.95], [-5.69, 6.79, 36.52], [-3.77, 5.83, 35.1], [-5.69, 6.79, 33.67], [-3.77, 5.83, 32.24], [-5.69, 6.79, 30.81], [-1.85, 9.67, 40.81], [-3.77, 10.63, 39.38], [-1.85, 9.67, 37.95], [-3.77, 10.63, 36.52], [-1.85, 9.67, 35.1], [-3.77, 10.63, 33.67], [-1.85, 9.67, 32.24], [-3.77, 10.63, 30.81], [-2.81, 2.95, 40.81], [-4.73, 3.91, 39.38], [-2.81, 2.95, 37.95], [-4.73, 3.91, 36.52], [-2.81, 2.95, 35.1], [-4.73, 3.91, 33.67], [-2.81, 2.95, 32.24], [-4.73, 3.91, 30.81], [0.07, 3.91, 40.81], [-1.85, 4.87, 39.38], [0.07, 3.91, 37.95], [-1.85, 4.87, 36.52], [0.07, 3.91, 35.1], [-1.85, 4.87, 33.67], [0.07, 3.91, 32.24], [-1.85, 4.87, 30.81], [-0.89, 6.79, 40.81], [-2.81, 7.75, 39.38], [-0.89, 6.79, 37.95], [-2.81, 7.75, 36.52], [-0.89, 6.79, 35.1], [-2.81, 7.75, 33.67], [-0.89, 6.79, 32.24], [-2.81, 7.75, 30.81], [1.99, 7.75, 40.81], [0.07, 8.71, 39.38], [1.99, 7.75, 37.95], [0.07, 8.71, 36.52], [1.99, 7.75, 35.1], [0.07, 8.71, 33.67], [1.99, 7.75, 32.24], [0.07, 8.71, 30.81], [-6.65, 4.87, 40.81], [-0.89, 1.99, 39.38], [-6.65, 4.87, 37.95], [-0.89, 1.99, 36.52], [-6.65, 4.87, 35.1], [-0.89, 1.99, 33.67], [-6.65, 4.87, 32.24], [-0.89, 1.99, 30.81], [-4.73, 8.71, 40.81], [1.03, 5.83, 39.38], [-4.73, 8.71, 37.95], [1.03, 5.83, 36.52], [-4.73, 8.71, 35.1], [1.03, 5.83, 33.67], [-4.73, 8.71, 32.24], [1.03, 5.83, 30.81]], "relaxed_positions_A": [[-1.92, 6.06, 8.56], [-3.84, 5.74, 9.86], [-3.84, 3.82, 11.21], [-1.92, 3.84, 12.57], [-1.92, 5.76, 13.92], [-3.84, 5.76, 15.28], [-3.84, 3.84, 16.64], [-1.92, 3.84, 18.0], [-1.92, 5.76, 19.35], [-3.84, 5.76, 20.71], [-3.84, 3.84, 22.07], [-1.92, 3.84, 23.43], [-1.92, 5.76, 24.78], [-3.78, 5.64, 26.06], [-3.78, 3.87, 27.63], [-2.9, 3.02, 29.69], [-1.03, 6.41, 29.93], [-1.93, 7.53, 8.34], [-1.92, 5.5, 7.19], [-1.92, 9.9, 8.56], [-3.84, 9.58, 9.86], [-3.84, 7.66, 11.21], [-1.92, 7.68, 12.57], [-1.92, 9.6, 13.92], [-3.84, 9.6, 15.28], [-3.84, 7.68, 16.64], [-1.92, 7.68, 18.0], [-1.92, 9.6, 19.35], [-3.84, 9.6, 20.71], [-3.84, 7.68, 22.07], [-1.92, 7.68, 23.43], [-1.92, 9.6, 24.78], [-3.83, 9.73, 26.14], [-3.69, 7.65, 27.17], [-1.83, 8.02, 28.47], [-2.0, 9.87, 29.82], [-5.77, 3.69, 8.34], [-1.92, 9.34, 7.19], [-5.76, 6.06, 8.56], [-0.0, 1.9, 9.86], [-3.84, 11.5, 11.21], [-5.76, 3.84, 12.57], [-5.76, 5.76, 13.92], [0.0, 1.92, 15.28], [0.0, 0.0, 16.64], [-5.76, 3.84, 18.0], [-5.76, 5.76, 19.35], [0.0, 1.92, 20.71], [-7.68, 3.84, 22.07], [-5.76, 3.84, 23.43], [-5.76, 5.76, 24.78], [-0.04, 1.93, 26.16], [-0.06, 0.11, 27.66], [-6.75, 4.69, 29.73], [-3.97, 5.48, 29.7], [-5.77, 7.53, 8.34], [-5.76, 5.5, 7.19], [1.92, 6.06, 8.56], [-0.0, 5.74, 9.86], [0.0, 3.82, 11.21], [1.92, 3.84, 12.57], [1.92, 5.76, 13.92], [0.0, 5.76, 15.28], [0.0, 3.84, 16.64], [1.92, 3.84, 18.0], [1.92, 5.76, 19.35], [0.0, 5.76, 20.71], [0.0, 3.84, 22.07], [-5.76, 7.68, 23.43], [1.92, 5.76, 24.78], [0.03, 5.82, 26.16], [0.12, 3.87, 27.45], [-5.5, 7.21, 28.49], [-4.88, 8.89, 29.91], [1.91, 7.53, 8.34], [1.92, 5.5, 7.19], [-1.92, 2.22, 8.56], [-0.0, 9.58, 9.86], [0.0, 7.66, 11.21], [1.92, 7.68, 12.57], [-1.92, 1.92, 13.92], [-3.84, 1.92, 15.28], [0.0, 7.68, 16.64], [1.92, 7.68, 18.0], [-1.92, 1.92, 19.35], [-3.84, 1.92, 20.71], [0.0, 7.68, 22.07], [1.92, 7.68, 23.43], [-1.92, 1.92, 24.78], [-3.83, 2.0, 26.15], [0.27, 7.77, 27.5], [1.93, 7.71, 29.33], [-0.25, 3.91, 29.78], [-1.93, 3.69, 8.34], [-1.92, 1.66, 7.19], [-3.88, 5.77, 41.26], [-5.8, 6.73, 39.83], [-3.88, 5.77, 38.4], [-5.8, 6.73, 36.97], [-3.88, 5.77, 35.48], [-5.81, 6.73, 33.98], [-3.92, 5.76, 32.54], [-5.85, 6.72, 30.86], [-1.96, 9.61, 41.26], [-3.88, 10.57, 39.83], [-1.96, 9.61, 38.4], [-3.88, 10.57, 36.97], [-1.96, 9.6, 35.48], [-3.88, 10.56, 34.03], [-1.97, 9.57, 32.53], [-3.91, 10.62, 31.17], [-2.92, 2.89, 41.26], [-4.84, 3.85, 39.83], [-2.92, 2.89, 38.4], [-4.84, 3.85, 36.97], [-2.92, 2.88, 35.49], [-4.84, 3.84, 34.04], [-2.92, 2.85, 32.56], [-4.87, 3.82, 31.21], [-0.04, 3.85, 41.26], [-1.96, 4.81, 39.83], [-0.04, 3.85, 38.4], [-1.96, 4.81, 36.97], [-0.03, 3.85, 35.48], [-1.97, 4.8, 34.04], [-0.06, 3.82, 32.54], [-2.08, 4.73, 31.2], [-1.0, 6.73, 41.26], [-2.92, 7.69, 39.83], [-1.0, 6.73, 38.4], [-2.92, 7.69, 36.97], [-1.0, 6.73, 35.48], [-2.93, 7.68, 34.0], [-1.02, 6.72, 32.55], [-2.95, 7.64, 30.99], [1.88, 7.69, 41.26], [-0.04, 8.65, 39.83], [1.88, 7.69, 38.4], [-0.04, 8.65, 36.97], [1.88, 7.69, 35.49], [-0.05, 8.64, 34.01], [1.86, 7.69, 32.55], [-0.01, 8.65, 30.99], [-6.76, 4.81, 41.26], [-1.0, 1.93, 39.83], [-6.76, 4.81, 38.4], [-1.0, 1.93, 36.97], [-6.76, 4.81, 35.49], [-1.0, 1.92, 34.01], [-6.78, 4.82, 32.55], [-1.02, 1.87, 30.98], [-4.84, 8.65, 41.26], [0.92, 5.77, 39.83], [-4.84, 8.65, 38.4], [0.92, 5.77, 36.97], [-4.84, 8.65, 35.47], [0.91, 5.76, 34.02], [-4.87, 8.63, 32.52], [0.88, 5.81, 31.11]], "largest_force_eV_per_A": 0.049}, "notes_on_the_results": {"warnings": ["The joined cell has rearranged, moving an atom of Si in Si by 2.6 Å, and another search could end elsewhere."]}, "run_times": ["structure search with the learned potential PET-MAD and D3 (159 atoms): 400 s on 16 vCPUs (AMD EPYC).", "r²SCAN+rVV10 potentials and edges of a bulk crystal in our DFT code (2 atoms): 5 s on 16 vCPUs (Intel Xeon).", "HSE06 band edges of a bulk crystal in our DFT code (2 atoms): 6 s on 16 vCPUs (Intel Xeon).", "r²SCAN+rVV10 relaxation of a slab in our DFT code, 2 runs (159 atoms): 2,503 to 4,242 s each on 16 vCPUs (Intel Xeon).", "r²SCAN+rVV10 single point of a slab in our DFT code (159 atoms): 252 s on 60 vCPUs (AMD EPYC).", "r²SCAN+rVV10 relaxation of a slab in our DFT code, 2 runs (64 to 95 atoms): 119 to 172 s each on 16 vCPUs (Intel Xeon).", "r²SCAN+rVV10 single point of a slab in our DFT code, 2 runs (64 to 95 atoms): 59 to 62 s each on 16 vCPUs (AMD EPYC, Intel Xeon)."]}